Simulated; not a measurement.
{"formula": "Sr2CaGa2", "space_group": "P4/mbm", "property": "Bader charges", "method": {"name": "r²SCAN, with Bader's analysis of the density", "program": "our DFT code", "known_error": "In our tests on over 100 crystals, our DFT code's and VASP's mean charges of an element differed by 0.01 e in the median, and by about 0.3 e at most, in perchlorates, where our DFT code's match a calculation with all the electrons."}, "notes": ["A Bader charge is not an oxidation state: in a salt it's usually smaller, and in an alloy it also counts how the atoms share the space.", "Our own script averages the atoms' charges, and gives any maximum of the density on a bond between two like atoms of a non-metal or metalloid to those atoms."], "caution": "Some of these results are doubtful; see the notes after them.", "values": {"mean_charges_e": null}, "structure": {"cell": {"a": 8.208, "c": 4.858}, "sites": [["Sr", "4g", 0.1749, 0.6749, 0], ["Ca", "2b", 0, 0, 0.5], ["Ga", "4h", 0.3925, 0.8925, 0.5]], "relaxed_in": "r²SCAN", "starting_structure": "a calculated one from the Alexandria database"}, "ground_state": {"method": "r²SCAN", "program": "our DFT code", "energy_above_hull_meV_per_atom": 67, "magnetic_order": "ferromagnetic", "kind_of_order_is_decided_in_this_method": false}, "notes_on_the_results": {"notes": ["A run for this analysis departs from the ground state's: a moment differs by 0.23 μB. So one of the two isn't converged, or they are in different states. For that reason its figures, which follow, don't count as the crystal's values.", "Bader charges, in e, as each element's mean: Sr +1.26, Ca +0.75 and Ga −1.64.", "The atoms' regions have mean volumes, in Å³, of: Sr 23.5, Ca 28.8 and Ga 43.9.", "The remaining notes are on the crystal's structure and ground state.", "The crystal's relaxation moved far from the starting structure.", "The magnetic order is undecided, since no order with opposed spins was tried. DFT often gives a metal weak moments that the real one lacks, so this one's may not be real."]}, "run_times": {"this_property": ["Our DFT code, r²SCAN single point with Bader charges, 2 runs (10 atoms, 252 k-points, spin-polarised): 34 to 43 s each on 16 vCPUs."]}}